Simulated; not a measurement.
{"formula": "La2Pd4Cu3", "space_group": "Cmce", "property": "relaxed structure and formation energy", "method": {"name": "r²SCAN", "program": "dft", "known_error": "On alloys and other crystals with few anions or none in our tests, it missed measured formation enthalpies by 0.05 eV per atom and volumes by 1.5% on average. Its competing phases and elements may have used any of our builds. Put on one zero, their energies agreed within 0.13 meV per atom in nine of ten, but about one magnetic run in fifty ended in another state."}, "notes": ["A learned potential took the relaxation's first steps, and DFT finished it. No distortion of lower symmetry was looked for, except any that an order of spins or orbitals brings, so the crystal may be unstable against one.", "The hull is built from a list of measured and predicted phases of these elements, in the same method. Most of those were relaxed by a learned potential and then loosely by DFT, which in a few left the potential's cell as it was.", "In our tests the cohesive energies of 22 transition metals missed by 0.4 eV per atom on average, and a compound carries its elements' errors in proportion.", "The states at the Fermi level are averaged over about 0.1 eV.", "A label such as Pd1 counts that element's sites, in the structure's order.", "The formation energy is relative to double hcp La, fcc Pd (ferromagnetic in r²SCAN, unlike the real metal; the moments lower that metal by about 10 meV per Pd atom) and fcc Cu.", "Our list of phases has no other structure of this formula, so none was compared."], "values": {"formation_energy_eV_per_atom": -0.539, "energy_above_hull_meV_per_atom": 59, "cohesive_energy_eV_per_atom": 4.53, "band_gap_eV": 0.0, "states_at_fermi_level_per_eV_per_atom": 0.38, "unenhanced_sommerfeld_coefficient_mJ_per_K2_per_mol_of_atoms": 0.9, "density_g_per_cm3": 9.19, "volume_Å3_per_atom": 17.96, "magnetic_order": "none", "dimensions_of_bonding": 3, "is_polar": false, "nearest_neighbours_Å": {"Pd–Cu": 2.55, "La–Pd": 2.94}, "neighbours": {"La": "8 Pd at 2.94 to 3.32 Å, 7 Cu at 3.01 to 3.67 Å and 3 La (1 at 3.70 and 2 at 3.80 Å)", "Pd1": "3 Cu (2 at 2.55 and 1 at 2.59 Å), 4 Pd (2 at 2.75 and 2 at 2.99 Å) and 4 La (2 at 2.99 and 2 at 3.31 Å)", "Pd2": "5 Cu (2 at 2.62, 1 at 2.66 and 2 at 2.68 Å), 4 La (2 at 2.94, 1 at 3.24 and 1 at 3.32 Å) and 2 Pd at 2.99 Å", "Cu1": "6 Pd (4 at 2.55 and 2 at 2.66 Å) and 4 La at 3.32 Å", "Cu2": "5 Pd (1 at 2.59, 2 at 2.62 and 2 at 2.68 Å), 2 Cu at 2.75 Å and 4 La (2 at 3.01 and 2 at 3.41 Å)"}, "lowest_mixture_of_other_formulas": [{"formula": "LaPd2Cu3", "space_group": "Cmmm", "share_of_atoms": 0.652, "formation_energy_eV_per_atom": -0.465, "structure_is_by_analogy": true}, {"formula": "La3Pd5", "space_group": "Fdd2", "share_of_atoms": 0.227, "formation_energy_eV_per_atom": -0.879, "structure_is_by_analogy": true}, {"formula": "La4Pd12Cu", "space_group": "Im-3m", "share_of_atoms": 0.121, "formation_energy_eV_per_atom": -0.788, "structure_is_by_analogy": true}], "energy_above_that_mixture_meV_per_atom": 59}, "structure": {"cell": {"a": 5.505, "b": 15.27, "c": 7.69}, "sites": [["La", "8f", 0, 0.1142, 0.4204], ["Pd", "8e", 0.25, 0.4367, 0.25], ["Pd", "8f", 0, 0.1737, 0.0156], ["Cu", "4a", 0, 0, 0], ["Cu", "8e", 0.25, 0.267, 0.25]], "relaxed_in": "r²SCAN", "before_relaxation": {"source": "a calculated one from the Alexandria database", "space_group": "Cmce", "cell": {"a": 5.549, "b": 15.354, "c": 7.783}, "sites": [["La", "8f", 0, 0.1141, 0.4198], ["Pd", "8e", 0.25, 0.4377, 0.25], ["Pd", "8f", 0, 0.1737, 0.0161], ["Cu", "4a", 0, 0, 0], ["Cu", "8e", 0.25, 0.2669, 0.25]]}}, "notes_on_the_results": {"notes": ["The relaxed crystal is itself among the listed phases, one from Alexandria.", "No lower state came from starting with parallel or opposed spins."]}, "run_times": {"relaxation_and_ground_state": ["The learned potential PET-MAD, first guess at the structure, which DFT may not use (18 atoms): 12 s on 4 vCPUs (Intel Xeon).", "r²SCAN single point, 2 runs (18 atoms): 27 s (36 k-points, spin-polarised) and 32 s (120 k-points, light settings) on 4 vCPUs (Intel Xeon).", "r²SCAN single point, 9 runs: from 14 s (18 atoms, 120 k-points, spin-polarised, light settings) to 53 s (36 atoms, 60 k-points, spin-polarised, light settings) on 16 vCPUs, summing to 4.6 min.", "r²SCAN relaxation (18 atoms, 120 k-points, 6 steps): 29 s on 16 vCPUs (Intel Xeon).", "r²SCAN single point with band energies (18 atoms, 144 k-points, bands at 134 k-points): 41 s on 16 vCPUs (Intel Xeon).", "Together these used 97 vCPU-minutes."]}}